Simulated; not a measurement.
{"formula": "Ga7AlAs8", "space_group": "F-43m", "property": "point defect", "of": {"defect": "Al vacancy"}, "method": {"name": "HSE06 supercell at one k-point, with the atoms relaxed from where r²SCAN left them after a search in PBEsol, and corrected for its size, with r²SCAN's changes of energy in a larger supercell of 128 atoms", "program": "VASP 6.6.1, with our DFT code for the band gap and the permittivities, and pydefect 0.10.1 for the correction", "known_error": "This sort of defect wasn't checked systematically, but donors' levels deeper than 0.1 eV were 0.3 eV from measured ones on average, and anion vacancies' 0.5 eV; those tests had no larger supercell and no relaxation in the hybrid."}, "notes": ["At a charge of −1 or above, the vacancy's holes can bond the anions around it in many ways. So further starting structures brought those anions together, or moved one towards the empty site. The most promising new structures, if any, were also relaxed in r²SCAN, and count where it finds them clearly lower. A still lower one isn't ruled out."], "caution": "Some of these results are doubtful; see the notes after them.", "values": {"host_band_gap_eV": 1.46, "stable_charges": null, "transition_levels": [{"charges": "+1/-2", "above_valence_band_eV": null, "below_conduction_band_eV": null}, {"charges": "-2/-3", "above_valence_band_eV": 0.95, "below_conduction_band_eV": 0.51}], "capture_of_a_carrier": {"charge_before": -3, "captures": "hole", "zero_phonon_line_eV": 0.95, "relaxation_energy_eV": null, "mean_phonon_energy_meV": null, "huang_rhys_factor": null, "classical_barrier_to_nonradiative_capture_eV": null, "emission_peak_if_radiative_eV": null, "emission_width_at_300_K_eV": null}}, "structure": {"cell": {"a": 11.337}, "sites": [["Ga", "4a", 0, 0, 0], ["Ga", "24g", 0.0002, 0.25, 0.25], ["Al", "4b", 0.5, 0.5, 0.5], ["As", "16e", 0.3751, 0.3751, 0.3751], ["As", "16e", 0.875, 0.875, 0.875]], "relaxed_in": "r²SCAN", "starting_structure": "an ordered model of a disordered alloy, made by putting other elements into a structure from the Materials Project or the Crystallography Open Database and relaxing it with the learned potential PET-OMat"}, "ground_state": {"method": "r²SCAN", "program": "our DFT code", "energy_above_hull_meV_per_atom": 1, "magnetic_order": "none"}, "notes_on_the_results": {"notes": ["Charges from +1 to −3 were calculated, in a supercell of 64 atoms whose images lie 11.3 Å apart. There, at one mean-value k-point, away from Γ, VASP relaxed 17 defect structures with PBEsol, and then, with r²SCAN, the best at each charge that the defect held. A relaxation stops, often at its first step in the second functional, once it is predicted to gain under 4 meV more in the first or 8 meV in the second, and that gain is counted. One that runs out of steps may have up to 50 meV left. The size correction (after Kumagai and Oba) uses a static permittivity of 13.1.", "VASP then relaxed the perfect cell and five of the defect's structures in HSE06, on the same lattice. The perfect cell's atoms hardly moved. The valence-band top is the perfect cell's highest level, moved by r²SCAN's step from its k-point to the true top, and the gap of 1.5 eV is HSE06's by our DFT code.", "The study in r²SCAN has these doubts. The closed shell at a charge of −1 came out unstable beside a stable open one, from whose structure it wasn't started. So a lower form or spin of it may have been missed, and its energy and levels aren't settled. That charge may be the lowest in mid-gap, so the energy there isn't settled. The hybrid started only from its structures, so a level beside a charge of −1 isn't settled here either.", "A hybrid can put a charge's structures and spins in another order than r²SCAN does, and tends to favour bonds between anions. So any other one that r²SCAN had relaxed was to be repeated too, if by r²SCAN's differences of energy it would come within 0.5 eV of being stable in HSE06, or within 0.8 eV where it has more such bonds than r²SCAN's choice. That added one relaxation, at a charge of −1, but that changes none of the stable states. These states were compared only in the first supercell.", "With r²SCAN, VASP also relaxed the states that are stable or nearly so in a larger supercell, of 128 atoms whose images lie 16.0 Å apart, and corrected them likewise. That changed their energies by −0.35 eV at +1, −0.13 eV at 0, −0.07 eV at −1, −0.02 eV at −2 and +0.01 eV at −3. HSE06 wasn't run in that cell, and its energies at those charges are given the same changes. A still larger cell might move a level by up to as much again, either way.", "As the Fermi level rises through the gap, the defect's charge seems to go from +1 to −2, then −3. (+1/−2) isn't settled, and came out 0.60 eV above the valence-band top and 0.86 eV below the conduction-band bottom. It takes more than one electron at once (negative U), and there the charge 0 lies 0.40 eV higher and −1 lies 0.12 eV higher. (−2/−3) lies 0.95 eV above the valence-band top and 0.51 eV below the conduction-band bottom.", "At a charge of −3, its 4 nearest As (at first 2.45 Å away) move about 0.25 Å inwards. At a charge of −2, with one unpaired electron and 45% of the atoms' spin on one As, its 4 nearest As (at first 2.45 Å away) move by 0.1 to 0.3 Å inwards. At a charge of +1, one As atom nearby moves 2.3 Å, into the empty site, and then has 3 As at 2.47 Å.", "The defect's own relaxation in HSE06 gained 0.02 eV at +1, 0.05 eV at 0, 0.02 eV at −1, 0.01 eV at −2 and 0.00 eV at −3.", "At a charge of −3 the defect can capture a hole from the valence-band top, which frees 0.95 eV. The energy that the atoms then give to phonons is uncertain, since before they move the captured carrier may lie partly in a band, so it isn't given, and nor is what follows from it. Any error in HSE06's gap passes into these energies. In our one test, HSE06 put the emission of C in GaN 0.6 eV too low.", "No charge more positive than +1 was calculated, though one was stable low in the gap for most such vacancies that we took further, so a level may be missing. At a charge of +1 it has in effect become As on Al's site beside a vacancy of As. No barrier to that change was calculated, so a plain vacancy may persist, with other levels. Only the nearest neighbours are listed, so longer bonds may be left out.", "The remaining notes are on the crystal's structure and ground state.", "At its size, the gap in r²SCAN is typically 20 to 40% too narrow, by our tests, and can be under half the real one."]}, "run_times": {"this_property": ["Our DFT code, r²SCAN single point (16 atoms, 3×3×3 k-mesh): 10 s on 4 vCPUs (AMD EPYC).", "Our DFT code, HSE06 single point (16 atoms, 4×4×4 k-mesh): 46 s on 16 vCPUs (AMD EPYC).", "Our DFT code, r²SCAN single point with band energies (16 atoms, 4×4×4 k-mesh, bands at 4 k-points): 15 s on 4 vCPUs (AMD EPYC).", "Our DFT code, r²SCAN DFPT Γ-point phonons, permittivity and Born charges with their ground state (16 atoms, 4×4×4 k-mesh, 7×7×7 k-mesh for the density and further k-points of its own for the field's response): 89 s on 16 vCPUs (AMD EPYC).", "pydefect, finite-size charge corrections, 31 runs: 1 to 3 s each on 4 vCPUs, summing to 72 s.", "Its runs, timed or not, include those on the perfect crystal, and the semilocal search for the defect's structures."]}}